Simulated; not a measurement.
{"formula": "FeSi4As4", "space_group": "P1", "property": "self-trapping of a carrier as a small polaron", "of": {"carrier": "hole"}, "method": {"name": "r²SCAN supercell at one k-point, searched from several distortions in PBEsol, with the carrier's self-interaction avoided by taking its energy from an orbital of the distorted, neutral cell and its forces from a run with a twentieth of it", "program": "VASP 6.6.1, with our DFT code for the permittivities", "known_error": "In 34 cases in oxides and halides, of which only three were free holes, it agreed with measurement on whether a carrier traps itself."}, "notes": ["A starting distortion around a single atom was calculated for Fe and As, and for no other element. The ions of Fe are kept low-spin, and the method hasn't been tested on them.", "Only a few of the crystal's bonds and sites were distorted, so a trap elsewhere isn't ruled out.", "The remaining notes are on the crystal's structure and ground state.", "r²SCAN puts the magnetic metals Cr, Fe and Co too low in energy beside many of their compounds, so one that has been made can seem unstable, most of all where that element is among its competing phases.", "The gap in r²SCAN is typically 20 to 30% too narrow, by our tests."], "values": {"trapping_energy_eV": 0.0}, "structure": {"cell": {"a": 5.073, "b": 5.781, "c": 6.3, "alpha": 85.16, "beta": 68.42, "gamma": 70.17}, "sites": [["Fe", "1a", 0, 0, 0], ["Si", "1a", 0.2402, 0.3536, 0.4351], ["Si", "1a", 0.3345, 0.6206, 0.8926], ["Si", "1a", 0.6936, 0.7943, 0.2132], ["Si", "1a", 0.8551, 0.98, 0.7082], ["As", "1a", 0.1617, 0.0223, 0.3142], ["As", "1a", 0.3335, 0.2321, 0.7744], ["As", "1a", 0.6372, 0.4163, 0.1194], ["As", "1a", 0.7621, 0.6573, 0.5694]], "relaxed_in": "r²SCAN", "starting_structure": "a calculated one from the Alexandria database"}, "ground_state": {"method": "r²SCAN", "program": "our DFT code", "energy_above_hull_meV_per_atom": 82, "magnetic_order": "none"}, "notes_on_the_results": {"notes": ["The supercell has 54 atoms, and its images lie 9.8 Å apart. In that cell, at one mean-value k-point, away from Γ, VASP relaxed two starting distortions with PBEsol, in which none bound the hole, and then the likeliest of them with r²SCAN. In r²SCAN, at that k-point, the undistorted cell's highest filled orbital is 81% on Fe and 15% on As, counting only what lies within spheres about the atoms.", "No self-trapped hole was found. From the likeliest starting structure it spread too far to count as localised in both functionals, even when the forces that it exerts on the atoms were artificially increased. So the trapping energy is given as 0. A large polaron, wider than the cell, isn't ruled out."]}, "run_times": {"this_property": ["Our DFT code, r²SCAN single point (9 atoms, 75 k-points): 14 s on 4 vCPUs (AMD EPYC).", "Our DFT code, r²SCAN DFPT Γ-point phonons, permittivity and Born charges with their ground state (9 atoms, 150 k-points, further k-points of its own for the field's response): 55 s on 16 vCPUs (AMD EPYC)."]}}